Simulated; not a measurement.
{"material": "Al(111) on ZrSi₂(001) (C49 structure)", "family": "metal films on silicides and a germanide", "design": {"metal": "Al(111)", "substrate": "ZrSi2(001)"}, "interface": "Al(111) on ZrSi₂(001) (C49 structure)", "metal_structure": "fcc", "model": "A clean film on a clean face, at 0 K. It is strained to a common cell with at least six of its atoms to a layer, and never to a smaller one or a multiple of that, even where the two lattices match, so it usually meets the face at many different sites. The work of adhesion is the work to part them, or twice the metal's surface energy if that is less. The contact angle follows from it by the Young–Dupré equation.", "method": "r²SCAN+rVV10 with PAW at 450 eV, in the DFT code. The learned potential PET-MAD searched for the face's reconstruction and the film's placing, and DFT relaxed the lowest that it found, with the ceramic's lower half held and the film's outer layers rigid. There is no dipole correction. Each material's crystal and surface energy, and an insulator's band edges, were calculated once beforehand, and aren't among this design's timed runs.", "check_against_measurements": {"summary": "No measurement of wetting was found for these crystals, so the values are unchecked. On insulating oxides and halides, the same method's changes were 0.73 J/m² off, against 0.84 for predicting none.", "properties": {}}, "work_of_adhesion_J_per_m2": 2.06, "work_to_part_J_per_m2": 2.08, "work_to_part_before_sides_relax_J_per_m2": 2.26, "work_to_part_by_PET_MAD_J_per_m2": 1.96, "given_back_as_sides_relax_J_per_m2": {"film": 0.12, "ceramic": 0.06}, "contact_angle_degrees": 0, "metal_surface_energy_J_per_m2": 1.03, "ceramic_surface_energy_mean_of_both_faces_J_per_m2": 1.75, "first_layer_above_highest_ceramic_atom_angstrom": 2.0, "first_layer_to_nearest_ceramic_atom": {"Al–Zr": {"least_angstrom": 2.82, "mean_angstrom": 3.29, "film_atoms": 12, "film_atoms_near_the_least": 8, "near_means_within_angstrom": 0.35}, "Al–Si": {"least_angstrom": 2.52, "mean_angstrom": 2.65, "film_atoms": 12, "film_atoms_near_the_least": 11, "near_means_within_angstrom": 0.35}}, "in_the_top_angstrom_of_a_cell_of_the_bare_face": "2 Si and 1 Zr", "area_angstrom2": 81.8, "film_principal_strains": [0.0304, -0.0395], "angle_as_laid_between_film_shortest_in_plane_bond_and_face_shortest_repeat_degrees": 0.0, "k_mesh": [4, 3, 1], "crystals": ["ZrSi₂ is indexed in Cmcm, with a = 3.685 Å, b = 14.809 Å, c = 3.661 Å, as DFT relaxed it. It started from the Crystallography Open Database's entry 1532424, which PET-MAD relaxed first."], "structure_relaxed_by_PET_MAD": {"cell_angstrom": [[-6.74, 3.576, 0.0], [-2.669, -10.727, 0.0], [0.0, 0.0, 29.552]], "elements": ["Zr", "Zr", "Zr", "Si", "Si", "Si", "Si", "Si", "Si", "Zr", "Zr", "Zr", "Si", "Si", "Si", "Si", "Si", "Si", "Zr", "Zr", "Zr", "Si", "Si", "Si", "Si", "Si", "Si", "Zr", "Zr", "Zr", "Si", "Si", "Si", "Si", "Si", "Si", "Zr", "Zr", "Zr", "Si", "Si", "Si", "Si", "Si", "Si", "Zr", "Zr", "Zr", "Si", "Si", "Si", "Si", "Si", "Si", "Al", "Al", "Al", "Al", "Al", "Al", "Al", "Al", "Al", "Al", "Al", "Al", "Al", "Al", "Al", "Al", "Al", "Al", "Al", "Al", "Al", "Al", "Al", "Al", "Al", "Al", "Al", "Al", "Al", "Al", "Al", "Al", "Al", "Al", "Al", "Al", "Al", "Al", "Al", "Al", "Al", "Al", "Al", "Al", "Al", "Al", "Al", "Al"], "positions_angstrom": [[-3.269, -6.781, 5.695], [-2.379, -3.205, 5.695], [-1.49, 0.37, 5.695], [-8.448, -5.492, 5.5], [-7.558, -1.917, 5.5], [-6.668, 1.659, 5.5], [-4.872, -4.483, 5.736], [-3.983, -0.908, 5.736], [-5.762, -8.059, 5.736], [-7.052, -3.941, 7.399], [-6.163, -0.365, 7.399], [-7.942, -7.516, 7.399], [-2.073, -5.18, 7.464], [-1.183, -1.604, 7.464], [-2.962, -8.755, 7.464], [-5.376, -6.256, 7.385], [-4.486, -2.681, 7.385], [-3.597, 0.895, 7.385], [-3.298, -6.773, 9.293], [-2.408, -3.198, 9.293], [-1.518, 0.378, 9.293], [-8.217, -5.549, 9.293], [-7.328, -1.974, 9.293], [-6.438, 1.602, 9.293], [-4.923, -4.47, 9.293], [-4.033, -0.895, 9.293], [-5.813, -8.046, 9.293], [-7.012, -3.948, 11.105], [-6.108, -0.376, 11.118], [-7.896, -7.531, 11.116], [-2.118, -5.166, 11.139], [-1.203, -1.608, 11.142], [-3.012, -8.737, 11.135], [-5.366, -6.249, 11.098], [-4.477, -2.687, 11.1], [-3.584, 0.892, 11.108], [-3.307, -6.759, 13.021], [-2.395, -3.195, 13.0], [-1.493, 0.36, 12.981], [-8.256, -5.537, 12.938], [-7.35, -1.954, 12.942], [-6.469, 1.598, 12.987], [-4.945, -4.45, 12.976], [-4.022, -0.916, 13.012], [-5.816, -8.038, 12.974], [-7.112, -3.918, 14.699], [-6.104, -0.406, 14.765], [-7.907, -7.503, 14.732], [-1.977, -5.127, 14.926], [-1.0, -1.657, 15.051], [-2.931, -8.824, 14.925], [-5.485, -6.183, 14.758], [-4.516, -2.744, 14.776], [-3.57, 0.912, 14.661], [-11.154, -5.667, 17.067], [-9.141, -7.722, 17.254], [-7.144, -9.782, 17.029], [-11.823, -8.295, 17.148], [-9.845, -10.378, 17.264], [-7.704, -12.473, 17.146], [-12.466, -10.973, 16.942], [-10.339, -13.093, 17.122], [-8.297, -15.216, 17.064], [-12.929, -13.82, 16.344], [-8.308, -5.146, 17.085], [-6.271, -7.182, 17.126], [-11.516, -4.089, 19.392], [-9.528, -6.126, 19.419], [-7.496, -8.251, 19.469], [-12.248, -6.753, 19.438], [-10.219, -8.824, 19.475], [-8.187, -10.927, 19.485], [-12.884, -9.456, 19.438], [-10.887, -11.551, 19.432], [-8.819, -13.634, 19.43], [-13.517, -12.157, 19.323], [-11.537, -14.21, 19.362], [-6.784, -5.581, 19.4], [-5.29, -6.095, 21.749], [-10.006, -4.605, 21.749], [-7.982, -6.691, 21.749], [-5.957, -8.776, 21.749], [-10.673, -7.286, 21.749], [-8.649, -9.372, 21.749], [-6.624, -11.458, 21.749], [-11.34, -9.968, 21.749], [-9.316, -12.054, 21.749], [-7.292, -14.14, 21.749], [-12.008, -12.65, 21.749], [-9.983, -14.736, 21.749], [-11.126, -5.697, 24.052], [-9.101, -7.783, 24.052], [-7.077, -9.869, 24.052], [-11.793, -8.379, 24.052], [-9.768, -10.465, 24.052], [-7.744, -12.55, 24.052], [-12.46, -11.061, 24.052], [-10.436, -13.146, 24.052], [-8.411, -15.232, 24.052], [-13.127, -13.742, 24.052], [-8.434, -5.102, 24.052], [-6.41, -7.187, 24.052]]}, "structure_relaxed_by_DFT": {"cell_angstrom": [[-6.74, 3.576, 0.0], [-2.669, -10.727, 0.0], [0.0, 0.0, 29.552]], "elements": ["Zr", "Zr", "Zr", "Si", "Si", "Si", "Si", "Si", "Si", "Zr", "Zr", "Zr", "Si", "Si", "Si", "Si", "Si", "Si", "Zr", "Zr", "Zr", "Si", "Si", "Si", "Si", "Si", "Si", "Zr", "Zr", "Zr", "Si", "Si", "Si", "Si", "Si", "Si", "Zr", "Zr", "Zr", "Si", "Si", "Si", "Si", "Si", "Si", "Zr", "Zr", "Zr", "Si", "Si", "Si", "Si", "Si", "Si", "Al", "Al", "Al", "Al", "Al", "Al", "Al", "Al", "Al", "Al", "Al", "Al", "Al", "Al", "Al", "Al", "Al", "Al", "Al", "Al", "Al", "Al", "Al", "Al", "Al", "Al", "Al", "Al", "Al", "Al", "Al", "Al", "Al", "Al", "Al", "Al", "Al", "Al", "Al", "Al", "Al", "Al", "Al", "Al", "Al", "Al", "Al", "Al"], "positions_angstrom": [[-3.269, -6.781, 5.695], [-2.379, -3.205, 5.695], [-1.49, 0.37, 5.695], [-8.448, -5.492, 5.5], [-7.558, -1.917, 5.5], [-6.668, 1.659, 5.5], [-4.872, -4.483, 5.736], [-3.983, -0.908, 5.736], [-5.762, -8.059, 5.736], [-7.052, -3.941, 7.399], [-6.163, -0.365, 7.399], [-7.942, -7.516, 7.399], [-2.073, -5.18, 7.464], [-1.183, -1.604, 7.464], [-2.962, -8.755, 7.464], [-5.376, -6.256, 7.385], [-4.486, -2.681, 7.385], [-3.597, 0.895, 7.385], [-3.298, -6.773, 9.293], [-2.408, -3.198, 9.293], [-1.518, 0.378, 9.293], [-8.217, -5.549, 9.293], [-7.328, -1.974, 9.293], [-6.438, 1.602, 9.293], [-4.923, -4.47, 9.293], [-4.033, -0.895, 9.293], [-5.813, -8.046, 9.293], [-7.012, -3.948, 11.107], [-6.114, -0.375, 11.119], [-7.898, -7.533, 11.119], [-2.104, -5.167, 11.131], [-1.187, -1.61, 11.136], [-2.999, -8.741, 11.127], [-5.373, -6.255, 11.102], [-4.48, -2.684, 11.107], [-3.587, 0.889, 11.109], [-3.282, -6.765, 13.014], [-2.369, -3.198, 13.003], [-1.474, 0.353, 12.983], [-8.264, -5.531, 12.934], [-7.351, -1.958, 12.936], [-6.462, 1.597, 12.987], [-4.934, -4.455, 12.975], [-4.011, -0.917, 13.006], [-5.803, -8.046, 12.979], [-7.098, -3.925, 14.671], [-6.089, -0.415, 14.746], [-7.896, -7.498, 14.703], [-1.949, -5.136, 14.905], [-0.97, -1.66, 15.031], [-2.91, -8.822, 14.903], [-5.473, -6.198, 14.729], [-4.505, -2.737, 14.752], [-3.553, 0.896, 14.666], [-11.125, -5.663, 17.059], [-9.115, -7.725, 17.23], [-7.11, -9.791, 17.023], [-11.783, -8.305, 17.139], [-9.821, -10.366, 17.247], [-7.662, -12.507, 17.124], [-12.454, -10.987, 16.931], [-10.307, -13.076, 17.096], [-8.27, -15.233, 17.053], [-12.92, -13.81, 16.329], [-8.286, -5.153, 17.06], [-6.248, -7.184, 17.096], [-11.513, -4.099, 19.379], [-9.527, -6.144, 19.404], [-7.487, -8.269, 19.452], [-12.237, -6.766, 19.422], [-10.207, -8.832, 19.453], [-8.178, -10.95, 19.47], [-12.88, -9.465, 19.428], [-10.884, -11.548, 19.407], [-8.822, -13.649, 19.404], [-13.52, -12.166, 19.341], [-11.545, -14.212, 19.33], [-6.794, -5.593, 19.369], [-5.291, -6.094, 21.715], [-10.007, -4.604, 21.715], [-7.982, -6.69, 21.715], [-5.958, -8.776, 21.715], [-10.674, -7.286, 21.715], [-8.65, -9.372, 21.715], [-6.625, -11.457, 21.715], [-11.341, -9.968, 21.715], [-9.317, -12.053, 21.715], [-7.292, -14.139, 21.715], [-12.008, -12.649, 21.715], [-9.984, -14.735, 21.715], [-11.126, -5.697, 24.018], [-9.102, -7.782, 24.018], [-7.078, -9.868, 24.018], [-11.794, -8.378, 24.018], [-9.769, -10.464, 24.018], [-7.745, -12.55, 24.018], [-12.461, -11.06, 24.018], [-10.436, -13.146, 24.018], [-8.412, -15.231, 24.018], [-13.128, -13.742, 24.018], [-8.435, -5.101, 24.018], [-6.41, -7.186, 24.018]]}, "work_of_adhesion_is_capped": "The calculated work to part is larger than the metal's own work of cohesion, so the work of adhesion is the latter. The work to part is the interface's, and a margin of under about 0.1 J/m² doesn't settle which would break first.", "run_times": ["search of a film's placings with PET-MAD (102 atoms): 70 s on 16 vCPUs (AMD EPYC).", "r²SCAN+rVV10 relaxation of a slab, 5 runs (48 to 102 atoms): 30 to 163 s each on 16 vCPUs (AMD EPYC, Intel Xeon)."]}